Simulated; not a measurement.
{"formula": "Sr2BiInO6", "space_group": "Pn-3", "property": "spin–orbit splittings at the band edges", "method": {"name": "r²SCAN with spin–orbit coupling", "program": "dft", "known_error": "In our tests on 11 semiconductors with no atom heavier than tellurium, r²SCAN's split-off energies were typically 5% under the measured ones (in Carrier and Wei, arXiv:cond-mat/0403409), while its gaps are usually too narrow, and its spin splittings have had only one test against measurement (Sakano et al., arXiv:1205.3005)."}, "notes": ["The bands, and so the gap, were made self-consistent with spin–orbit coupling, with no atom moved.", "The crystal has an inversion, which with time reversal keeps every level twofold, so no band's spins are split.", "The remaining notes are on the crystal's structure and ground state.", "The gap of an oxide of Zn, Cd, In or tetravalent Sn in r²SCAN is often half the real one."], "structure": {"origin_choice": 2, "cell": {"a": 8.305}, "sites": [["Sr", "2a", 0.25, 0.25, 0.25], ["Sr", "6d", 0.25, 0.75, 0.75], ["Bi", "4b", 0, 0, 0], ["In", "4c", 0.5, 0.5, 0.5], ["O", "24h", 0.0324, 0.5385, 0.7467]], "relaxed_in": "r²SCAN", "starting_structure": "a calculated one from the Materials Project"}, "values": {"r²SCAN_gap_without_the_coupling_eV": 1.23, "r²SCAN_gap_with_the_coupling_eV": 1.25, "valence_top_at": "Γ", "conduction_bottom_at": "Γ", "valence_spin_splitting_meV": 0, "valence_spin_splitting_coefficient_α_eV_Å": 0, "conduction_spin_splitting_meV": 0, "conduction_spin_splitting_coefficient_α_eV_Å": 0}, "ground_state": {"method": "r²SCAN", "program": "dft", "energy_above_hull_meV_per_atom": 30, "magnetic_order": "none"}, "notes_on_the_results": {"notes": ["Without the coupling, the valence edge at Γ is a threefold level. With it, the second pair of levels there lies under 1 meV lower than the first, and the third 4.1 meV lower. The closest fit to one threefold level has a split-off energy of 4.1 meV. That doesn't count as a value, since without the coupling another level lies only 205 meV beyond it, and may be among those pairs.", "Without the coupling, the conduction edge isn't a threefold level that lies clear of the other bands, so it gets no split-off energy.", "The remaining notes are on the crystal's structure and ground state.", "The crystal lies 30 meV per atom above another structure of this formula, one from Alexandria in space group P2_1/c."]}, "run_times": {"this_property": ["r²SCAN+SOC single point with band energies (40 atoms, 3×3×3 k-mesh, with a search for the band edges over many further k-points): 56 s on 16 vCPUs (Intel Xeon)."]}}